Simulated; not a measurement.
{"formula": "LaAuN", "space_group": "P4/nmm", "property": "plasma frequency and Fermi velocity", "method": {"name": "r²SCAN", "program": "The DFT code and BoltzTraP2 26.3.1", "known_error": "In our tests on 28 metals, its plasma frequencies missed the measured ones by 13% in the median and were mostly too high, most of all in the magnets Fe and FeSn, at 1.7 and 2.6 times the measured."}, "notes": ["BoltzTraP2 interpolated the bands from 180 irreducible k-points. The sums over the Fermi surface are at 300 K, without spin–orbit coupling. The plasma frequency is Drude's, unscreened. All electrons are taken to have one mean free path λ, which isn't calculated. Correlations that make electrons heavier are left out."], "structure": {"origin_choice": 2, "cell": {"a": 3.675, "c": 8.161}, "sites": [["La", "2c", 0.25, 0.25, 0.1638], ["Au", "2c", 0.25, 0.25, 0.5781], ["N", "2c", 0.25, 0.25, 0.8674]], "relaxed_in": "r²SCAN", "starting_structure": "a calculated one from the Alexandria database"}, "values": {"plasma_frequency_eV": 3.96, "rms_fermi_velocity_1e5_m_per_s": 6.35, "resistivity_times_mean_free_path_1e-16_ohm_m2": 22.3, "lowest_plasma_frequency_eV": 3.87, "highest_plasma_frequency_eV": 4.14, "resistivity_times_mean_free_path_along_best_axis_1e-16_ohm_m2": 17.1, "resistivity_times_mean_free_path_along_worst_axis_1e-16_ohm_m2": 26.3}, "ground_state": {"method": "r²SCAN", "program": "dft", "energy_above_hull_meV_per_atom": 36, "magnetic_order": "none"}, "notes_on_the_results": {"notes": ["The plasma frequency is 3.87 eV in the ab plane and 4.14 along c, with a root mean square of 3.96. On their own k-mesh, these sums have 0.27 states per eV and atom at the Fermi level.", "The resistivity times λ is 26.3 × 10⁻¹⁶ Ω m² in the ab plane and 17.1 along c, with a harmonic mean of 22.3."]}, "run_times": {"this_property": ["r²SCAN single point with band energies, 3 runs (6 atoms, 384 k-points): from 12 s (bands at 180 k-points) to 22 s (bands at 75 k-points) on 4 vCPUs, summing to 52 s.", "BoltzTraP2, band interpolation and Boltzmann transport, 2 runs (6 atoms, 4 bands): 8 s (180 irreducible k-points) and 11 s (75 irreducible k-points) on 4 vCPUs (AMD EPYC).", "Together these used 4.7 vCPU-minutes."]}}